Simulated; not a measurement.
{"material": "amorphous Ga₁₈S₄₉Se₃₃", "nominal_atomic_percent": {"Ga": 18.0, "S": 49.0, "Se": 33.0}, "how_its_cells_were_made": "A learned potential (a NEP) cooled 6 melts of about 100 atoms (starting temperature 1200 K) at 0.7 K/ps, under 0.3 GPa, and another, PET-MAD, annealed them. VASP, in r²SCAN+rVV10 without spin, then relaxed each glass's atoms and volume at 0 K. The melts were cooled under a load, which was chosen to bring six trial glasses near their measured densities. So fast a quench leaves more disorder than a real glass has, and the composition may really crystallise or unmix.", "cell": "Number 3 of 6. One cell's values scatter about the glass's.", "atoms_in_the_cell": {"Ga": 18, "S": 49, "Se": 33}, "structure": {"method": "A learned potential's quench, last relaxed in r²SCAN+rVV10 by our DFT code.", "cubic_cell_side_angstrom": 13.92, "positions_angstrom": {"Ga": [[13.36, 0.54, 3.34], [13.55, 4.54, 2.13], [13.2, 4.96, 9.38], [0.87, 1.98, 0.02], [4.55, 7.38, 13.84], [2.85, 13.26, 12.32], [4.14, 0.29, 7.43], [4.09, 10.39, 6.89], [2.1, 12.12, 9.37], [7.2, 9.54, 12.11], [12.18, 2.39, 7.68], [5.34, 10.99, 0.44], [7.6, 9.48, 2.01], [5.05, 0.68, 3.21], [12.57, 2.52, 11.23], [5.64, 11.79, 3.86], [1.49, 1.54, 9.16], [2.47, 12.62, 1.83]], "S": [[11.46, 1.48, 9.6], [3.04, 7.3, 1.58], [8.52, 7.68, 12.08], [1.19, 10.3, 13.57], [3.76, 1.55, 9.18], [1.27, 0.64, 1.94], [3.62, 6.64, 11.85], [4.61, 9.23, 8.76], [0.64, 3.33, 10.39], [6.8, 0.51, 12.03], [6.61, 3.8, 9.49], [0.4, 13.55, 9.6], [2.5, 1.53, 12.45], [12.82, 10.53, 5.2], [3.57, 12.83, 3.84], [1.45, 10.58, 1.66], [9.06, 10.33, 3.51], [6.67, 9.14, 8.89], [9.54, 6.83, 7.07], [0.66, 2.17, 7.04], [5.34, 9.97, 2.52], [1.38, 3.99, 0.91], [3.92, 12.25, 10.68], [13.16, 7.82, 1.83], [5.28, 3.73, 12.45], [12.5, 11.03, 7.13], [9.65, 8.55, 4.31], [2.88, 12.37, 7.17], [7.74, 0.53, 6.67], [6.63, 6.53, 0.17], [11.51, 4.68, 11.13], [7.73, 0.52, 10.21], [4.73, 3.62, 5.84], [6.52, 4.82, 11.27], [11.44, 12.61, 13.27], [11.54, 13.3, 2.57], [9.85, 8.08, 10.55], [11.38, 9.24, 11.32], [4.9, 6.73, 4.28], [3.48, 4.28, 7.33], [4.18, 12.95, 0.34], [6.16, 11.1, 6.01], [3.83, 5.83, 2.77], [0.63, 11.65, 4.68], [2.85, 9.34, 5.34], [6.96, 13.48, 3.25], [11.62, 4.95, 0.8], [0.29, 13.56, 5.26], [10.24, 12.43, 11.69]], "Se": [[3.41, 7.26, 5.83], [11.07, 1.09, 5.94], [11.54, 10.54, 0.27], [8.1, 3.03, 0.14], [3.95, 1.58, 5.36], [8.45, 2.57, 9.69], [12.12, 4.76, 7.33], [9.76, 13.5, 7.09], [0.66, 12.18, 12.64], [12.38, 11.3, 2.33], [4.74, 9.51, 12.6], [12.82, 6.04, 12.31], [8.42, 8.51, 6.25], [4.66, 2.51, 1.78], [8.36, 0.76, 13.59], [6.88, 3.2, 2.14], [13.77, 6.51, 3.49], [13.27, 9.47, 8.5], [7.43, 10.83, 10.13], [11.49, 11.17, 10.28], [1.58, 9.75, 9.21], [7.72, 7.09, 2.03], [6.45, 13.0, 7.54], [1.36, 4.35, 6.72], [3.24, 4.53, 11.97], [8.39, 4.98, 6.91], [12.48, 1.72, 13.42], [8.68, 3.71, 4.86], [12.76, 2.89, 3.87], [10.43, 4.04, 3.5], [0.17, 6.9, 10.48], [11.15, 7.06, 1.25], [7.77, 11.02, 0.1]]}}, "density": {"method": "The volume that VASP's r²SCAN+rVV10 gave after the learned potential's quench.", "known_error": "It was about 4% under the measured density in 32 chalcogenide glasses and films.", "g_per_cm3": 3.34}, "thermal_conductivity": {"method": "Calculated by the harmonic theory of Allen and Feldman, in r²SCAN+rVV10 without spin, by our plane-wave PAW DFT code. That relaxed the cell's atoms again at its volume, to 0.003 eV/Å, and found its force constants by perturbation theory, at 420 eV and Γ. They were interpolated to 4×4×4 wavevectors. The long-ranged forces of the Born charges are left out in this cell, where the filled and empty levels at that k-point, which may be a defect's, lie within 0.5 eV, and the levels there are smeared by 0.05 eV. A mode's diffusivity sums its couplings to the others by the heat flux, and we gave that sum's delta function a Gaussian's standard deviation of 0.5 meV, which is four spacings of the lower half of the modes. The modes have Bose–Einstein statistics, and the structure is frozen at every temperature. Anharmonicity, the long free paths of sound waves, any electrons' heat and a film's interfaces are left out.", "known_error": "It usually reads low, and it failed its check on changes. For about 35 chalcogenide glasses and films at room temperature, it gave a median of about 0.75 of the measured value, and 0.6 to 1.15 for eight in ten. Most bulk selenides read about 0.7, as did Ge₂Sb₂Te₅, the best-measured film, while one laboratory's films and two Te-rich glasses mostly read high. It followed the changes among bulk Ge–Ga–Se glasses, but among like tellurides it did worse than assuming none. Other temperatures are unchecked, and many such glasses soften or crystallise below 600 K.", "at_300_k_w_per_m_k": 0.159, "along_x_y_and_z_at_300_k_w_per_m_k": [0.135, 0.144, 0.198], "by_temperature_w_per_m_k": {"100 K": 0.142, "150 K": 0.151, "200 K": 0.156, "250 K": 0.158, "300 K": 0.159, "400 K": 0.16, "500 K": 0.161, "600 K": 0.161}}, "run_times": ["r²SCAN+rVV10 relaxation, perturbation theory and Allen–Feldman sums in our DFT code (100 atoms): 2,310 s on 16 vCPUs (AMD EPYC)."]}